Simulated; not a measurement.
{"formula": "BiRhS", "space_group": "P2_13", "property": "point defect", "of": {"defect": "Cl on S's site"}, "method": {"name": "r²SCAN supercell at one k-point, searched from several starting structures in PBEsol, corrected for its size, and set against HSE06's band edges", "program": "VASP 6.6.1, with our DFT code for the band edges and the permittivity, and pydefect 0.10.1 for the correction", "known_error": "Twenty donors' levels were 0.15 eV from measured ones on average, but the seven deeper than 0.1 eV were 0.4 off and the worst 1.4; formation energies were 0.5 eV off for Schottky and Frenkel pairs, nearly all in halides, and a like calculation of neutral oxygen vacancies was 0.8 eV off."}, "notes": ["Charges from +1 to −1 were calculated, in a supercell of 48 atoms whose images lie 10.7 Å apart. There, at one mean-value k-point, away from Γ, VASP relaxed eight defect structures with PBEsol, and then, with r²SCAN, the best at each charge that the defect held. A relaxation stops, often at its first step in the second functional, once it is predicted to gain under 4 meV more in the first or 8 meV in the second, and that gain is counted. One that runs out of steps may have up to 50 meV left. The size correction (after Kumagai and Oba) uses a static permittivity of 32.", "Cl₂ is taken as no richer than at 1000 K and 1 bar, and all else is at 0 K.", "Only the nearest neighbours are listed, so longer bonds may be left out.", "The remaining notes are on the crystal's structure and ground state.", "Without spin–orbit coupling, the gap in r²SCAN of a compound of Pb, Bi or Po can be far wider than the real one, as it is in PbTe and Bi₂Te₃.", "With spin–orbit coupling a gap in r²SCAN is usually too narrow, so it needn't be nearer the real one than the gap without."], "caution": "Some of these results are doubtful; see the notes after them.", "structure": {"cell": {"a": 6.183}, "sites": [["Bi", "4a", 0.3723, 0.3723, 0.3723], ["Rh", "4a", 0.0205, 0.0205, 0.0205], ["S", "4a", 0.6185, 0.6185, 0.6185]], "relaxed_in": "r²SCAN", "starting_structure": "a calculated one from the Materials Project"}, "values": {"host_band_gap_eV": 0.94, "stable_charges": [1, 0], "further_charges_may_be_stable": true, "transition_levels": [{"charges": "+1/0", "above_valence_band_eV": 0.93, "below_conduction_band_eV": 0.01, "kind": "shallow donor"}], "formation_energy_with_fermi_level_at_valence_band_top_eV": {"+1": 0.15, "0": 1.08}, "formation_energy_with_fermi_level_in_mid_gap_eV": 0.62, "growth_for_these_energies": {"favours_the_defect": "most", "chemical_potentials_from_elements_at_0_K_eV": {"Cl": -1.43, "S": -1.1}, "in_equilibrium_with": ["solid BiCl₃ from our own calculations", "solid RhBi from the Materials Project", "solid Rh₁₇S₁₅ from the Materials Project"]}}, "ground_state": {"method": "r²SCAN", "program": "our DFT code", "energy_above_hull_meV_per_atom": 0, "magnetic_order": "none"}, "notes_on_the_results": {"notes": ["Aligned by the mean electrostatic potential, HSE06's valence-band top lies 0.30 eV below r²SCAN's, and its conduction-band bottom 0.05 eV above r²SCAN's, whose gap is 0.60 eV with the supercell's settings. These values leave out spin–orbit coupling, which narrows the ground state's gap by 0.14 eV. Unless it is said below, a deep level stays put while those edges move, so its depth changes by that edge's shift.", "The level (+1/0) is shallow: no deeper state of its electron was found by a search that began in PBEsol, and a hydrogen-like model with a calculated band mass of 0.66 free-electron masses binds it by under 0.01 eV.", "At a charge of +1, it has 3 Rh at 2.53 to 2.59 Å and 1 Bi at 2.79 Å, where S had 3 Rh at 2.47 Å and 1 Bi at 2.64 Å.", "This method can miss carriers that trap themselves on low-spin Co in its oxides, so it may miss one on Rh here, and a shallow level may in truth be deep. At a charge of −1 the extra electrons spread widely from each of the search's usual starting structures that settled in PBEsol, whose conduction band lies too low. So four distorted starting structures were relaxed again at a k-point where that band lies 0.15 eV higher. None gave a settled structure with those electrons localised in the gap. A DX centre isn't ruled out."]}, "run_times": {"this_property": ["Our DFT code, HSE06 single point with band energies (12 atoms, 54 k-points, bands at 4 k-points): 71 s on 16 vCPUs (AMD EPYC).", "Our DFT code, HSE06 single point (12 atoms, 54 k-points): 29 s on 16 vCPUs (AMD EPYC).", "Our DFT code, r²SCAN single point with band energies (12 atoms, 5×5×5 k-mesh, bands at 4 k-points): 12 s on 4 vCPUs (AMD EPYC).", "Our DFT code, r²SCAN DFPT Γ-point phonons, permittivity and Born charges with their ground state (12 atoms, 5×5×5 k-mesh, further k-points of its own for the field's response): 50 s on 16 vCPUs (AMD EPYC).", "pydefect, finite-size charge corrections, 7 runs: 2 s each on 4 vCPUs, summing to 14 s.", "Its runs, timed or not, include those on the perfect crystal, and any on an element, but not those behind its hull of competing phases."]}}